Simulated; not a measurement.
{"formula": "TlInAl2Cl8", "space_group": "R-3", "property": "orbital make-up of the electronic states", "method": {"name": "r²SCAN+rVV10, with Löwdin's projections of the states", "program": "our DFT code", "known_error": "In our tests on 61 crystals, our DFT code and VASP agreed within 0.05 eV on a centre and 1 point on a share nine times in ten, but another choice of orbitals often changes a share by 10 to 60% of itself, and typically moves a centre by 0.1 eV, or by 0.3 for an early metal's d and 0.7 for a metal's p."}, "notes": ["Our DFT code projects the states on free atoms' orbitals, made orthogonal by Löwdin's method, and our own script averages over energy, so counts and shares are approximate.", "A shell's centre is the mean energy of the middle 80% of its filled states, over all its element's atoms, and its marks are the means around their 10% and 90% points. Its count includes its share of the bonds, so a formally empty shell has one too.", "Energies are from the valence-band top, and states are counted down to −17 eV. A shell may have gaps between its marks, so its centre is a mean and needn't be a level. Weight in a distant band can pull a mark far out, and the centre too.", "The shares of the highest filled and the lowest empty state are means over any states that are degenerate with them. Those within 0.3 eV can differ, since a flatter band nearby can outweigh that state.", "The rest of the states lies in shells that aren't named, such as most elements' outer s, or in no orbital, as between the atoms.", "These states are calculated without spin–orbit coupling, which would split In 5p and Tl 6p.", "The remaining notes are on the crystal's structure and ground state.", "Without spin–orbit coupling, the gap in r²SCAN+rVV10 of a halide of Tl or Pb is typically about 10% too narrow.", "With spin–orbit coupling a gap in r²SCAN+rVV10 is usually too narrow, so it needn't be nearer the real one than the gap without."], "values": {"filled_shells": {"Tl 6s": {"electrons_per_atom": 2.0, "centre_eV": -3.22, "lower_mark_eV": -4.4, "upper_mark_eV": -1.1}, "Tl 6p": {"electrons_per_atom": 0.6, "centre_eV": null, "lower_mark_eV": null, "upper_mark_eV": -1.7}, "In 5s": {"electrons_per_atom": 2.0, "centre_eV": -1.46, "lower_mark_eV": -4.0, "upper_mark_eV": -0.1}, "In 5p": {"electrons_per_atom": 0.6, "centre_eV": null, "lower_mark_eV": null, "upper_mark_eV": -1.7}, "Al 3p": {"electrons_per_atom": 1.5, "centre_eV": null, "lower_mark_eV": null, "upper_mark_eV": -2.7}, "Cl 3p": {"electrons_per_atom": 5.4, "centre_eV": -2.3, "lower_mark_eV": -4.2, "upper_mark_eV": -1.2}}, "shares_within_0.3_eV_of_the_valence_band_top_percent": {"In 5s": 52, "Cl 3p": 44, "Al 3p": 1, "Tl 6s": 1, "the rest": 2}, "shares_within_0.3_eV_of_the_conduction_band_bottom_percent": {"In 5p": 41, "Tl 6p": 41, "Cl 3p": 5, "Al 3p": 2, "the rest": 11}, "shares_of_the_highest_filled_state_percent": {"Cl 3p": 51, "In 5s": 42, "Tl 6s": 4, "the rest": 3}, "shares_of_the_lowest_empty_state_percent": {"In 5p": 77, "Cl 3p": 5, "the rest": 17}}, "structure": {"cell": {"a": 6.667, "c": 26.36}, "sites": [["Tl", "3a", 0, 0, 0], ["In", "3b", 0, 0, 0.5], ["Al", "6c", 0, 0, 0.2602], ["Cl", "6c", 0, 0, 0.3412], ["Cl", "18f", -0.0008, 0.4112, 0.4344]], "relaxed_in": "r²SCAN+rVV10", "starting_structure": "a calculated one from the Alexandria database"}, "ground_state": {"method": "r²SCAN+rVV10", "program": "our DFT code", "energy_above_hull_meV_per_atom": 10, "magnetic_order": "none"}, "notes_on_the_results": {"notes": ["Part of Tl 6p lies far down, among the s bands, which pull its lower mark down to −14.9 eV, and can pull its centre too, which comes out at −4.72 eV, so neither is given as a value.", "Part of In 5p lies far down, among the s bands, which pull its lower mark down to −14.9 eV, and can pull its centre too, which comes out at −4.58 eV, so neither is given as a value.", "Part of Al 3p lies far down, among the s bands, which pull its lower mark down to −14.7 eV, and can pull its centre too, which comes out at −7.99 eV, so neither is given as a value."]}, "run_times": {"this_property": ["Our DFT code, r²SCAN+rVV10 single point with density of states (12 atoms, 5×5×5 k-mesh, 10×10×10 k-mesh for the density of states): 37 s on 16 vCPUs (Intel Xeon)."]}}